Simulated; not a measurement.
{"formula": "La6Ag5Au", "space_group": "Cmmm", "property": "optical response and colour of a metal", "method": {"name": "r²SCAN", "program": "dft", "known_error": "In our tests on 21 metals, its reflectance near 633 nm missed the measured one by 4 percentage points in the median, but by 19 to 28 in copper, TiN and AuAl₂, and in an earlier test by 38 in VN."}, "notes": ["The spectrum is that of independent particles, without local fields or spin–orbit coupling. The free electrons' damping isn't calculated, but taken as 0.1 eV. The transitions between bands are smeared by 0.1 eV, and their lifetimes, which would smooth peaks and dips, are left out.", "A reflectance is a flat surface's at normal incidence, and the colour is that of its mirror reflection in daylight. They and ε are means over polarisations. The film is free-standing and has that mean ε, and the sunlight is AM1.5G. The sphere is far smaller than the wavelength, and a value for a range is a mean over photon energy. The dip is the lowest clear local minimum from 390 to 750 nm, and its place is only rough.", "r²SCAN puts the filled d bands of Ag too high, so any transitions from them begin too low, in a true metal by some tenths of an eV. r²SCAN misplaces the f levels of La, so the transitions from or to them are unreliable.", "The lowest plasmon is taken as the first energy at which ε₁ rises through zero with an ε₂ under 2, or under 5 if that zero is sharp. The strongest peak of energy loss can lie far higher. Over 8 eV ε₁ often grazes zero, so the plasmon can be many eV wide, and another zero could have counted. Its energy hasn't been tested against measurement."], "values": {"unscreened_plasma_energy_of_free_electrons_eV": 4.52, "least_unscreened_plasma_energy_over_polarisations_eV": 4.35, "polarisation_of_plasmon_and_onset": "none, as they are those of the mean ε", "lowest_plasmon_eV": 10.59, "interband_onset_eV": null, "reflectance_percent": {"450 nm": 47, "550 nm": 57, "633 nm": 51, "650 nm": 52}, "permittivity_at_633_nm": {"ε1": -2.7, "ε2": 13}, "dip_in_reflectance": {"wavelength_nm": 600, "reflectance_percent": 50}, "interband_ε2": {"0.5 eV": 36, "0.75 eV": 28, "1 eV": 22, "1.25 eV": 18, "1.5 eV": 15, "2 eV": 13, "3 eV": 6.2, "5 eV": 5.2}, "plasmonic_quality_−ε1/ε2_at_633_nm": 0.21, "colour_CIELAB": {"L*": 79, "a*": -9, "b*": 8, "C*": 12}, "sunlight_absorbed_by_an_opaque_piece_percent": 41, "daylight_through_a_10_nm_film_percent": 33, "width_of_hyperbolic_range_eV": 0.0, "absorption_of_a_small_sphere_in_water_um2_per_um3": {"400 to 700 nm": 28, "700 to 1350 nm": 7.7}, "mean_interband_ε2_from_800_to_2500_nm": 23}, "structure": {"cell": {"a": 5.375, "b": 16.158, "c": 7.626}, "sites": [["La", "4k", 0, 0, 0.2562], ["La", "8n", 0, 0.3365, 0.2511], ["Ag", "2b", 0.5, 0, 0], ["Ag", "4i", 0, 0.1675, 0], ["Ag", "4j", 0, 0.1735, 0.5], ["Au", "2c", 0.5, 0, 0.5]], "relaxed_in": "r²SCAN", "starting_structure": "a calculated one from the Alexandria database"}, "ground_state": {"method": "r²SCAN", "program": "dft", "energy_above_hull_meV_per_atom": 15, "magnetic_order": "none"}, "notes_on_the_results": {"notes": ["The free electrons' plasma energy is 4.52 eV (4.7 along a, 4.5 along b and 4.3 along c). The mean ε₁ first rises through zero at 3.55 eV, but with an ε₂ of 5.8 that is too damped to count as a plasmon. The lowest zero that is sharp, or has little loss, is the plasmon at 10.59 eV.", "Up to 8 eV, the mean ε₂ of the transitions between bands has local peaks of 7.1 at 4.2 eV and 7.9 at 5.3 eV. It is already over 1 at 0.3 eV, the lowest energy that is looked at, so no onset is given. A clear window, in which it stays under 1 just above the plasmon, is looked for only where the plasmon lies under 5 eV.", "Between 0.5 and 5 eV, a small sphere of it in water absorbs with its most prominent peak at 4.64 eV, where its cross-section for each volume is 63 μm² per μm³ and ε is −0.05 + 5.6i for the polarisation that absorbs most. The sphere's plasmon needs ε₁ near −3.5 and a small ε₂.", "From 4.25 eV to 4.39 eV, ε₁ is negative for one polarisation and positive for another, and that is the widest of several such stretches. But to count as hyperbolic it has to be larger in size than ε₂ in both, and no such range is 0.05 eV wide. Within that stretch it comes nearest at 4.28 eV, where ε is 0.37 + 7.0i along a, −0.34 + 7.1i along b and 0.15 + 6.9i along c."]}, "run_times": {"this_property": ["r²SCAN single point with independent-particle optics (12 atoms, 200 k-points, 100-point k-mesh for the optics, 255 bands, k·p interpolation between the k-points): 2.1 min on 4 vCPUs (AMD EPYC)."]}}